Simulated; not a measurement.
{"formula": "K2CaMgBi2", "space_group": "P-4m2", "property": "electric field gradients and quadrupole couplings", "method": {"name": "r²SCAN+rVV10", "program": "dft", "known_error": "In our tests on 74 crystals, 83 quadrupole couplings of various elements lay typically 10% from the measured ones, and within 25% four times in five, though small ones can be far off."}, "notes": ["The gradients are for atoms at rest. Vzz is the tensor's principal value of largest size. A coupling is the size of eQVzz/h, for the isotope's tabulated quadrupole moment Q (Stone, IAEA, INDC(NDS)-0833, 2021, and for Bi arXiv:2503.19488). The gradients are calculated with harder PAW data than usual, which can change the gradients at elements other than Bi by about a tenth.", "Spin–orbit coupling is left out, which can move the gradients at and beside Bi. In our tests it moved some heavy elements' by next to nothing, and Bi's in Bi₂Se₃ by over half.", "The remaining notes are on the crystal's structure and ground state.", "The ground state's two gaps alone don't show whether spin–orbit coupling has inverted the bands.", "Without spin–orbit coupling, the gap in r²SCAN+rVV10 of a compound of Pb, Bi or Po can be far wider than the real one, as it is in PbTe and Bi₂Te₃.", "With spin–orbit coupling a gap in r²SCAN+rVV10 is usually too narrow, unless the bands are inverted, so it needn't be nearer the real one than the gap without."], "values": {"sites": {"K": {"Vzz_1e21_V_per_m2": -0.37, "asymmetry": 0.27, "isotope": "39K", "quadrupole_coupling_size_MHz": 0.546, "highest_NQR_line_MHz": 0.276}, "Ca": {"Vzz_1e21_V_per_m2": 0.39, "asymmetry": 0.0, "isotope": "43Ca", "quadrupole_coupling_size_MHz": 0.383, "highest_NQR_line_MHz": 0.082}, "Mg": {"Vzz_1e21_V_per_m2": 0.64, "asymmetry": 0.0, "isotope": "25Mg", "quadrupole_coupling_size_MHz": 3.07, "highest_NQR_line_MHz": 0.922}, "Bi": {"Vzz_1e21_V_per_m2": -41.9, "asymmetry": 0.57, "Vzz_axis": "at right angles to c", "isotope": "209Bi", "quadrupole_coupling_size_MHz": 427, "highest_NQR_line_MHz": 69.3}}}, "structure": {"cell": {"a": 5.086, "c": 8.408}, "sites": [["K", "2g", 0, 0.5, 0.3567], ["Ca", "1a", 0, 0, 0], ["Mg", "1b", 0.5, 0.5, 0], ["Bi", "2g", 0, 0.5, 0.788]], "relaxed_in": "r²SCAN+rVV10", "starting_structure": "a calculated one from the Open Quantum Materials Database"}, "ground_state": {"method": "r²SCAN+rVV10", "program": "dft", "energy_above_hull_meV_per_atom": 4, "magnetic_order": "none"}, "notes_on_the_results": {"notes": ["By Löwdin's projections, Bi's p orbital along the axis of Vzz holds 1.59 electrons, and the two across it 1.49 each on average. These counts move charge from anions to cations, so they compare only between sites with like neighbours, and to about 0.03 electron. In our tests an imbalance of under 0.2 electron followed the gradient poorly."]}, "run_times": {"this_property": ["r²SCAN+rVV10 single point with electric field gradients (6 atoms, 192 k-points, 800 eV cutoff): 38 s on 4 vCPUs (Intel Xeon).", "r²SCAN+rVV10 single point (6 atoms, 192 k-points): 29 s on 4 vCPUs (Intel Xeon).", "Together these used 4.5 vCPU-minutes."]}}